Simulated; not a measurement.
{"formula": "La6Mg5Ag", "space_group": "Cmmm", "property": "Bader charges", "method": {"name": "r²SCAN, with Bader's analysis of the density", "program": "our DFT code", "known_error": "In our tests on over 100 crystals, our DFT code's and VASP's mean charges of an element differed by 0.01 e in the median, and by about 0.3 e at most, in perchlorates, where our DFT code's match a calculation with all the electrons."}, "notes": ["Sites are numbered by element in the order of the structure's list, and are given only where an element's atoms differ by 0.05 e or more.", "A Bader charge is not an oxidation state: in a salt it's usually smaller, and in an alloy it also counts how the atoms share the space.", "Our own script averages the atoms' charges, and gives any maximum of the density on a bond between two like atoms of a non-metal or metalloid to those atoms.", "Electrons between the atoms, as in an electride, count as an atom's unless the density has a maximum there."], "structure": {"cell": {"a": 5.586, "b": 16.773, "c": 7.9}, "sites": [["La", "4k", 0, 0, 0.2566], ["La", "8n", 0, 0.3377, 0.251], ["Mg", "2b", 0.5, 0, 0], ["Mg", "4i", 0, 0.1692, 0], ["Mg", "4j", 0, 0.1744, 0.5], ["Ag", "2c", 0.5, 0, 0.5]], "relaxed_in": "r²SCAN", "starting_structure": "a calculated one from the Alexandria database"}, "values": {"mean_charges_e": {"La": 0.74, "Mg": -0.58, "Ag": -1.52}, "charges_of_unlike_sites_e": {"La1": 0.83, "La2": 0.69, "Mg1": -0.64, "Mg2": -0.58, "Mg3": -0.55}, "mean_basin_volumes_Å3": {"La": 31.7, "Mg": 29.0, "Ag": 35.1}}, "ground_state": {"method": "r²SCAN", "program": "our DFT code", "energy_above_hull_meV_per_atom": 18, "magnetic_order": "none"}, "run_times": {"this_property": ["Our DFT code, r²SCAN single point with Bader charges (12 atoms, 300 k-points): 17 s on 16 vCPUs (AMD EPYC)."]}}